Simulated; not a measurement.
{"property": "capture of carriers at a defect's level", "host": "4H-SiC", "formula": "SiC", "space_group": "P6_3mc", "defect": "N on a site of C next to S on a site of C", "symbol": "N_C–S_C", "level": "(+3/+2)", "lies_on": "the hexagonal site of C and the hexagonal site of C", "series": ["Capture at the levels of N_C–S_C in 4H-SiC", "Capture at the (+3/+2) level of N_C in 4H-SiC, alone and with a neighbouring defect", "Capture at the (+3/+2) level of S_C in 4H-SiC, alone and with a neighbouring defect"], "method": "Every value is calculated by DFT, and not measured, in our plane-wave PAW DFT code. Each is under its method's name: the screened hybrid HSE06; DD-r²SCAN, which is r²SCAN with a share of 1/ε∞ = 0.151 of unscreened exact exchange; the middle-range hybrid HISS; or plain r²SCAN, whose gap is too narrow. The cell has 160 sites, on r²SCAN's lattice, with a shifted 2×2×2 k-mesh and smooth cutoffs centred on 480 eV (HSE06 and HISS) and 510 eV (DD-r²SCAN and r²SCAN). Each charge's start came from a search of many sites, shapes and spins in r²SCAN and HSE06, on an earlier build. HSE06 relaxed those starts. To find two states that a downhill path joins, one charge's structure is then given the other charge and relaxed. Each method relaxed both states at those spins, and followed each along the line through the minima, with closed shells kept unpolarised. Lower electronic states were searched for at both minima's structures, and not at the other points. The points take a looser SCF tolerance than the default, which moved a test's energy by under 0.2 meV. Where the carrier leaves its orbital on the defect, the difference of the two curves is extended as a straight line. Levels have Kumagai and Oba's correction (Phys. Rev. B 89, 195205), and count from that method's own band edges. The ions beyond the cell are added, as a second vibration that a point charge displaces, to the relaxation energies, Huang–Rhys factors, light, barriers and cross-sections. Cross-sections follow Alkauskas, Yan and Van de Walle (Phys. Rev. B 90, 075202), on each method's anharmonic curves. All take HSE06's electron–phonon coupling with the bands within 26 meV of the edge, uncorrected for the cell's charge, and a point charge's Sommerfeld factor at HSE06's harmonic mean mass. That analysis is by our own code. There is no spin–orbit coupling, dispersion term, vibrational entropy or narrowing of the gap by vibrations.", "lab_check": {"result": "This kind missed most of the marks that were set before it was compared with measurements. Only its levels passed. The figures are HSE06's, mostly for Si, Ge and GaN, and no gate oxide or silicon nitride was checked.", "levels": "Passed in HSE06 and DD-r²SCAN, and missed in the other two. 55 of 57 were found, and missed by 0.13 eV on average (10% of the gap), and by up to 0.67. DD-r²SCAN's missed by 0.13, HISS's by 0.18 and r²SCAN's by 0.28. Differences within a host missed by 0.14 eV, which is 90% of their mean size, though those over 0.2 eV had the right sign in 93% of pairs. The only three in oxides (Ga₂O₃ and ZnO) were all about 0.4 eV too shallow (34 to 71% of their depth). HSE06's gaps of GaN and AlN are 8% too narrow, and the other hybrids' 5 to 16% too wide. Oxides' gaps may be further off.", "relaxation_energies": "Missed. 20 were too large by 0.17 eV on average (53% of the measured mean), as an offset and not a factor, and the other hybrids' were larger still. In GaN about 0.07 eV of that comes from how the measured ones are defined. Changes within a host were good to 28%, and those over 0.1 eV had the right sign in 96% of pairs. Ten phonon energies were 37% too low, largely as they leave out the ions beyond the cell.", "light": "Missed. All 16 energies were too low, by 0.45 eV on average (17%; DD-r²SCAN's missed by 12% and HISS's by 11%) and by up to 1.3 in ZnO, though changes over 0.2 eV within a host all had the right sign. Ten widths in GaN were within 11% on average, but their order was unreliable.", "cross_sections": "Missed badly. 30 of 44 got a value. The 16 that release under three times their relaxation energy were off by a median factor of 10, and by up to 10⁵. The other 14 were off by a median factor of about 6,000, and by up to 10¹⁰ or more, nearly all too low, as were all 7 at attractive centres.", "barriers": "Missed. The cross-sections' own had a value for only 11, which missed by 0.02 eV on average, or as much as their size. Of the 16 classical barriers on the curves, 8 were under 0.1 eV, and the rest were 0.12 to 2.3 eV. So a high barrier or a small cross-section here doesn't show that the real capture is slow."}, "known_error": "A random sample, of 69 levels of 25 defects, was repeated in HSE06 in a cell about twice as large, at one k-point. In gaps over 2 eV the levels moved by 0.3% of the gap on average, the relaxation energies by 1.5% of their mean and the barriers by 5% of theirs. In narrower gaps those were 1.3%, 7% and 27%, the last mostly in a few cases. Cross-sections typically moved under twofold, but at worst by over 10⁵ (in Ge). By the later, fuller set of those repeats, about one in nine distances between the minima, and one in seven Huang–Rhys factors, moved by 10% or more. Searching 26 crossings in all coordinates changed their barriers by about 20% of their mean, and lowered 5 by over 0.1 eV. In a small cell, VASP's HSE06 repeated 172 sums of the two relaxation energies to 0.3% of their mean in the wider gaps, and to 0.5% in the narrower. In one more it ended in another electronic state, and was 55% higher. A barrier that rests on an extended curve is rough. Searching 61 defects again, with three times the random moves, found a lower state at 7 of their 183 stable charges (4%).", "definitions": "Q is the mass-weighted distance along the straight line from the higher charge's minimum (x = 0) to the lower's (x = 1). A charge's relaxation energy is its energy at the other's structure above its own minimum. Its phonon energy is from the cell's curvature along Q about that minimum, and its Huang–Rhys factor counts the phonons in its relaxation. A barrier on the curves is the least classical energy at which the two states meet, with the carrier at its band's edge. Tunnelling or a crossing off the line can make a real activation energy far lower, and a repulsive centre's field adds to it. Marcus's is (released − λ)²/4λ, for the mean relaxation energy λ, where the two are within twofold. A capture is inverted if it releases more than the final charge's relaxation energy. Light's energies are vertical ones, between the level and that band's edge. They're given where they lie in the gap and both charges keep the carrier on the defect, and don't show that it glows. A width is at half height, for a Gaussian. It takes one vibration along the line for all those in the cell, and so is narrower than they would give wherever soft and stiff ones both take part. A cross-section is for direct capture by many phonons alone, into one final structure, and is the coefficient over √(3kT/m), with the density-of-states mass. It leaves out capture through excited or hydrogen-like states, other vibrations, Auger capture and light, so a real one can be far larger. The carrier is taken to be in its band, though many oxides trap holes by themselves. A host's atom between the sites, with an empty site beside it, has sometimes just swung aside by about 1 Å, with its bonds whole. A small v is a vacancy.", "notes_with_values_in_HSE06_unless_they_name_another_method": ["Some of these results are doubtful; see the notes after them."], "band_gap_eV": {"HSE06": 3.14, "DD-r²SCAN": 3.5, "HISS": 3.68, "r²SCAN": 2.61}, "level_above_valence_band_eV": {"HSE06": 2.0, "DD-r²SCAN": 2.08, "HISS": 2.37, "r²SCAN": 1.52}, "distance_between_the_minima_u½Å": {"HSE06": 1.52, "DD-r²SCAN": 1.57, "HISS": 1.58, "r²SCAN": 1.51}, "longest_move_of_an_atom_Å": {"HSE06": 0.24, "DD-r²SCAN": 0.25, "HISS": 0.25, "r²SCAN": 0.24}, "part_of_each_relaxation_energy_from_ions_beyond_the_cell_eV": 0.09, "states": [{"charge": 3, "net_spin_μB": 0, "structure_in_HSE06": "One N lies on a 4-fold site of C, with 4 Si at 1.82 to 1.94 Å. One S lies on a 4-fold site of C, with 4 Si at 2.17 to 2.20 Å. Those two atoms are 3.09 Å apart.", "relaxation_energy_eV": {"HSE06": 0.84, "DD-r²SCAN": 0.93, "HISS": 0.98, "r²SCAN": 0.83}, "phonon_energy_meV": {"HSE06": 54, "DD-r²SCAN": 56, "HISS": 57, "r²SCAN": 54}, "Huang_Rhys_factor": {"HSE06": 15.0, "DD-r²SCAN": 16.0, "HISS": 16.0, "r²SCAN": 14.0}}, {"charge": 2, "net_spin_μB": 1, "structure_in_HSE06": "One N lies on a 4-fold site of C, with 4 Si at 1.85 to 1.93 Å. One S lies on a 4-fold site of C, with 4 Si at 2.17 to 2.33 Å. Those two atoms are 3.04 Å apart.", "relaxation_is_a_rough_one_from_an_extended_curve_in": "HSE06, HISS and r²SCAN", "relaxation_energy_eV": {"HSE06": 0.5, "DD-r²SCAN": 0.59, "HISS": 0.65, "r²SCAN": 0.51}, "phonon_energy_meV": {"HSE06": 46, "DD-r²SCAN": 50, "HISS": 51, "r²SCAN": 46}, "Huang_Rhys_factor": {"HSE06": 9.6, "DD-r²SCAN": 11.0, "HISS": 12.0, "r²SCAN": 9.9}}], "electron_capture": {"reaction": "N_C–S_C(+3) + e⁻ → N_C–S_C(+2)", "centre": "attractive", "energy_released_eV": {"HSE06": 1.14, "DD-r²SCAN": 1.43, "HISS": 1.31, "r²SCAN": 1.09}, "barrier_rests_on_an_extended_curve_in": "HSE06, DD-r²SCAN, HISS and r²SCAN", "barrier_on_the_curves_eV": {"HSE06": "0.1 to 0.3, by where the extension begins", "DD-r²SCAN": "0.2 to 0.9, by where the extension begins", "HISS": "0.1 to 0.3, by where the extension begins", "r²SCAN": "0.1 to 0.2, by where the extension begins"}, "Marcus's_barrier_eV": {"HSE06": 0.08, "DD-r²SCAN": 0.15, "HISS": 0.07, "r²SCAN": 0.07}, "emitted_light_eV": {"DD-r²SCAN": 0.83}, "absorbed_light_that_frees_the_carrier_eV": {"HSE06": 1.98, "DD-r²SCAN": 2.35, "HISS": 2.29, "r²SCAN": 1.92}, "no_cross_section": "The curves give none."}, "hole_capture": {"reaction": "N_C–S_C(+2) + h⁺ → N_C–S_C(+3)", "centre": "repulsive", "energy_released_eV": {"HSE06": 2.0, "DD-r²SCAN": 2.08, "HISS": 2.37, "r²SCAN": 1.52}, "Marcus's_barrier_eV": {"HSE06": 0.67, "DD-r²SCAN": 0.57, "HISS": 0.74, "r²SCAN": 0.27}, "emitted_light_eV": {"HSE06": 1.17, "DD-r²SCAN": 1.15, "HISS": 1.39, "r²SCAN": 0.69}, "its_width_at_0_K_eV": {"HSE06": 0.54, "DD-r²SCAN": 0.55, "HISS": 0.57, "r²SCAN": 0.53}, "absorbed_light_that_frees_the_carrier_eV": {"DD-r²SCAN": 2.67}, "doubts_on_the_cross_section": "A point charge overstates the repulsion of so heavy or weakly screened a carrier.", "direct_multiphonon_cross_section_at_300_K_cm²": {"HSE06": 4.6e-24, "DD-r²SCAN": 5.6e-24, "HISS": "under 1e-24", "r²SCAN": 3.3e-22}, "in_HSE06": {"coupling_eV_per_u½Å": 0.024, "coupling_taken_at": "N_C–S_C(+2)", "Sommerfeld_factor_at_300_K": 2.2e-05, "coefficient_at_300_K_cm³_per_s": 4.2e-17, "cross_section_cm²": {"150 K": "under 1e-24", "450 K": 7.3e-23}, "its_activation_energy_near_300_K_eV": 0.17}}, "agreement_between_methods": {"the_level_lies": {"in the gap's upper half": "HSE06, DD-r²SCAN, HISS and r²SCAN"}, "the_electron's_capture_is": {"inverted": "HSE06, DD-r²SCAN, HISS and r²SCAN"}, "the_hole's_capture_is": {"inverted": "HSE06, DD-r²SCAN, HISS and r²SCAN"}, "range_of_λ_among_the_hybrids_as_percent_of_its_mean": 20}, "atoms_in_HSE06": {"orbital_that_takes_the_carrier": "By Löwdin's projections at x = 0.5 and one k-point, which can make like atoms differ, it has 26% on Si1 (mostly p), and 12% on the half of the atoms that is furthest from the defect.", "bonds_and_near_distances_that_change_most_Å_from_+3_to_+2": ["Si1–S1 2.168 → 2.332", "Si3–N1 1.930 → 1.884", "Si4–N1 1.941 → 1.896", "Si2–C1 1.846 → 1.885", "C3–Si9 1.917 → 1.888", "C2–Si8 1.916 → 1.888"], "columns": "atom | place at x = 0, in Å from the defect's middle | move to x = 1, in Å | moments at x = 0 and 1, in μB | Bader charges likewise", "nearest_atoms": ["S1 | 0.76 -1.34 -0.01 | 0.00 0.07 0.03 | 0.00 0.02 | -1.61 -1.58", "N1 | -0.76 1.34 0.01 | -0.06 -0.02 -0.04 | 0.00 0.05 | -2.36 -2.41", "Si1 | 0.78 0.70 0.72 | -0.01 0.23 0.08 | 0.00 0.25 | 2.90 2.48", "Si2 | -0.77 3.16 0.64 | 0.05 -0.04 0.02 | 0.00 0.09 | 2.90 2.84", "Si3 | -2.33 0.42 0.64 | 0.00 0.00 -0.02 | 0.00 0.01 | 2.90 2.90", "Si4 | -0.77 1.32 -1.94 | -0.01 -0.01 0.00 | 0.00 0.01 | 2.89 2.90", "Si5 | -1.01 -2.39 0.73 | 0.03 0.02 -0.01 | 0.00 0.01 | 2.85 2.85", "Si6 | 0.78 -1.36 -2.20 | 0.00 0.00 0.04 | 0.00 0.00 | 2.85 2.84", "Si7 | 2.56 -2.38 0.73 | -0.03 0.01 -0.01 | 0.00 0.01 | 2.85 2.85", "C1 | -2.30 3.96 -0.01 | 0.02 -0.01 0.01 | 0.00 0.01 | -2.85 -2.85", "C2 | 2.31 1.35 -0.01 | 0.04 0.00 -0.02 | 0.00 0.04 | -2.84 -2.87", "C3 | 0.76 0.45 2.53 | 0.00 -0.03 0.04 | 0.00 0.04 | -2.84 -2.89", "Si8 | 3.87 0.43 0.64 | 0.00 0.00 -0.01 | 0.00 0.01 | 2.87 2.87", "Si9 | 2.33 -0.45 3.15 | -0.01 -0.01 0.00 | 0.00 0.02 | 2.86 2.86"]}, "curves_in_HSE06": {"columns": "x | Q in u½Å | the cell's energy in eV above its own minimum, of N_C–S_C(+3) | of N_C–S_C(+2). Brackets mark a point that the curve leaves out, as one charge's electrons are changing their state there or before it, and a dash one that wasn't obtained.", "points": ["-1.70 | -2.58 | 2.615 | –", "-1.27 | -1.93 | 1.412 | (1.784)", "-0.85 | -1.29 | 0.611 | (1.008)", "-0.42 | -0.64 | 0.148 | (0.551)", "0.00 | 0.00 | 0.000 | (0.352)", "0.25 | 0.38 | 0.049 | 0.240", "0.50 | 0.76 | 0.194 | 0.123", "0.75 | 1.14 | 0.429 | 0.034", "1.00 | 1.52 | 0.750 | 0.000", "1.52 | 2.31 | 1.668 | 0.178", "1.94 | 2.95 | 2.646 | 0.619", "2.38 | 3.62 | 3.897 | 1.411", "2.84 | 4.32 | 5.430 | 2.610"]}, "host_crystal": {"primitive_cell_Å": ["3.0779 0.0000 0.0000", "-1.5390 2.6655 0.0000", "0.0000 0.0000 10.0772"], "supercell_matrix": [[0, 4, 0], [2, -1, -1], [-5, -2, 0]], "nearest_image_Å": 12.3, "means_over_directions_in_r²SCAN": {"optical_permittivity": 6.64, "static_permittivity": 10.0, "mean_longitudinal_optical_phonon_meV": 121}, "masses_of_one_band_and_valley_in_HSE06": {"electron": {"density_of_states": 0.35, "harmonic_mean": 0.34}, "hole": {"density_of_states": 1.6, "harmonic_mean": 0.68}}}, "notes_on_the_results": {"notes_with_values_in_HSE06_unless_they_name_another_method": ["In the search for starts this pair at +3 and +2 lay above its separated parts at every Fermi level, so there it isn't bound, and would last only while they can't move.", "In DD-r²SCAN the range of the electron's barrier includes an extension from a point at which two orbitals seem to mix, which tends to be too high.", "In DD-r²SCAN the carrier changes its orbital on the defect between the minima. The curves keep to one orbital, so barriers beyond that change are less sure."]}, "run_times": ["HSE06 relaxation and search for lower electronic states in our DFT code, 3 runs (160 atoms): 23 to 37 s each on one H100.", "HSE06 in our DFT code: both charges' relaxations, the points of both curves, and the searches for lower electronic states (160 atoms): 197 s on one H100.", "HSE06 relaxation of the perfect supercell, and band edges in the primitive cell, in our DFT code (160 atoms): 14 s on one H200.", "HSE06 electron–phonon couplings with the band edges in our DFT code (160 atoms): 134 s on one H100.", "DD-r²SCAN in our DFT code: both charges' relaxations, the points of both curves, and the searches for lower electronic states (160 atoms): 239 s on one H100.", "DD-r²SCAN relaxation of the perfect supercell, and band edges in the primitive cell, in our DFT code (160 atoms): 15 s on one H200.", "HISS in our DFT code: both charges' relaxations, the points of both curves, and the searches for lower electronic states (160 atoms): 330 s on one H100.", "HISS relaxation of the perfect supercell, and band edges in the primitive cell, in our DFT code (160 atoms): 38 s on one H200.", "r²SCAN in our DFT code: both charges' relaxations, the points of both curves, and the searches for lower electronic states (160 atoms): 1,163 s on 32 vCPUs (Intel Xeon 6975P-C).", "r²SCAN relaxation of the perfect supercell, and band edges in the primitive cell, in our DFT code (160 atoms): 17 s on 32 vCPUs (AMD EPYC)."]}